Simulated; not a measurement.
{"formula": "Nb2PtSe6", "space_group": "C2/m", "property": "electric field gradients and quadrupole couplings", "method": {"name": "r²SCAN+rVV10", "program": "dft", "known_error": "In our tests on 74 crystals, none a known magnet or with a U, 83 quadrupole couplings lay typically 10% from the measured ones, but small ones can be far off, and in four salts with nearly degenerate d orbitals Fe's Mössbauer splittings were mostly 1.6 to 3 times too large."}, "notes": ["The gradients are for atoms at rest. Vzz is the tensor's principal value of largest size. A coupling is the size of eQVzz/h, for the isotope's tabulated quadrupole moment Q (Stone, IAEA, INDC(NDS)-0833, 2021). A site's number counts its element's sites in the structure's order.", "Spin–orbit coupling is left out, which can move the gradients at and beside Pt. In our tests it moved some heavy elements' by next to nothing, and Bi's in Bi₂Se₃ by over half.", "The gradients are those of the magnetic state, whose order, uneven filling of the orbitals or slight distortion can give a site a gradient or an asymmetry that the structure's symmetry forbids. Where it makes a site's atoms differ, the largest is given. An NQR line leaves out the hyperfine field of that order, which would split it."], "caution": "Some of these results are doubtful; see the notes after them.", "values": {"sites": {"Pt": {"Vzz_1e21_V_per_m2": null}, "Nb": {"Vzz_1e21_V_per_m2": 4.83, "asymmetry": 0.8, "Vzz_axis": "along b", "isotope": "93Nb", "quadrupole_coupling_size_MHz": 37.3, "highest_NQR_line_MHz": 5.89}, "Se1": {"Vzz_1e21_V_per_m2": 18.6, "asymmetry": 0.22}, "Se2": {"Vzz_1e21_V_per_m2": -1.85, "asymmetry": 0.79}, "Se3": {"Vzz_1e21_V_per_m2": -24.2, "asymmetry": 0.23}}}, "structure": {"cell": {"a": 13.442, "b": 3.565, "c": 8.681, "beta": 105.68}, "sites": [["Pt", "2a", 0, 0, 0], ["Nb", "4i", 0.3165, 0, 0.6427], ["Se", "4i", 0.0337, 0, 0.3], ["Se", "4i", 0.3206, 0, 0.3471], ["Se", "4i", 0.3642, 0, 0.9622]], "relaxed_in": "r²SCAN+rVV10", "starting_structure": "a calculated one from the Alexandria database"}, "ground_state": {"method": "r²SCAN+rVV10", "program": "dft", "energy_above_hull_meV_per_atom": 78, "magnetic_order": "antiferromagnetic"}, "notes_on_the_results": {"notes": ["In 10²¹ V/m², Vzz comes out as −3.81 (asymmetry 0.34) at Pt. That isn't given as a value, since it's what is left of large parts that cancel, on which our codes have disagreed.", "By Löwdin's projections, Nb's d orbitals hold 4.04 electrons, and dxy + dx²−y² − (dxz + dyz)/2 − dz² is +0.12, with z along the axis of Vzz. These counts move charge from anions to cations, so they compare only between sites with like neighbours, and to about 0.03 electron. A positive imbalance makes Vzz more positive, but uneven p orbitals, which aren't counted, often outweigh it.", "At Se1, Se2 and Se3, a coarser mesh of k-points may change the gradient by up to a quarter, or by 0.04 × 10²¹ V/m² where it is small.", "The remaining notes are on the crystal's structure and ground state.", "Another structure of this formula, one from OQMD in space group C2/m too but with its atoms arranged differently, lies 72 meV per atom below the crystal.", "DFT often gives a metal weak moments that the real one lacks, so this one's may not be real.", "In its magnetic order, a distortion shifts atoms by up to 0.02 Å, which is averaged out in the structure that is given."]}, "run_times": {"this_property": ["r²SCAN+rVV10 single point with electric field gradients, 2 runs (18 atoms, spin-polarised): 2.6 min (245 k-points) and 4.8 min (486 k-points) on 16 vCPUs (Intel Xeon).", "r²SCAN+rVV10 single point (18 atoms, 240 k-points, spin-polarised): 3.6 min on 16 vCPUs (Intel Xeon).", "Together these used 3.0 vCPU-hours."]}}